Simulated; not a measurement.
{"formula": "Tl2SrF8", "space_group": "C2/m", "property": "Bader charges", "method": {"name": "r²SCAN, with Bader's analysis of the density", "program": "our DFT code", "known_error": "In our tests on over 100 crystals, our DFT code's and VASP's mean charges of an element differed by 0.01 e in the median, and by about 0.3 e at most, in perchlorates, where our DFT code's match a calculation with all the electrons."}, "notes": ["A Bader charge is not an oxidation state: in a salt it's usually smaller, and in an alloy it also counts how the atoms share the space.", "Our own script averages the atoms' charges, and gives any maximum of the density on a bond between two like atoms of a non-metal or metalloid to those atoms.", "The values leave out spin–orbit coupling.", "The remaining notes are on the crystal's structure and ground state.", "The gap of a halide in r²SCAN is typically 25 to 35% too narrow, by our tests."], "structure": {"cell": {"a": 6.826, "b": 10.209, "c": 4.192, "beta": 101.75}, "sites": [["Tl", "4g", 0, 0.3233, 0], ["Sr", "2c", 0, 0, 0.5], ["F", "4h", 0, 0.2469, 0.5], ["F", "4i", 0.3801, 0, 0.7007], ["F", "8j", 0.188, 0.1333, 0.0714]], "relaxed_in": "r²SCAN", "starting_structure": "a calculated one, made by putting other elements into a structure from the Materials Project or the Crystallography Open Database and relaxing it with the learned potential PET-OMat"}, "values": {"mean_charges_e": {"Tl": 1.99, "Sr": 1.76, "F": -0.72}, "mean_basin_volumes_Å3": {"Tl": 13.6, "Sr": 16.3, "F": 12.4}}, "ground_state": {"method": "r²SCAN", "program": "our DFT code", "energy_above_hull_meV_per_atom": 0, "magnetic_order": "none"}, "run_times": {"this_property": ["Our DFT code, r²SCAN single point with Bader charges (11 atoms, 288 k-points): 32 s on 4 vCPUs (Intel Xeon)."]}}